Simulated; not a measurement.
{"formula": "In3GaP4", "space_group": "P-43m", "property": "infrared spectrum", "method": {"name": "r²SCAN, from the harmonic vibrations at Γ and the Born charges", "program": "dft", "known_error": "In our tests of r²SCAN on 200 measured infrared and Raman lines of 41 crystals, half of the frequencies were within 1.6% and nine in ten within 7%, soft ones worst, but no intensity was compared with a measurement."}, "notes": ["By symmetry, the optical modes are A1 + E, seen in Raman spectra alone; 4T2, seen in both Raman and infrared spectra; and 2T1, seen in neither.", "Only a few kinds of bond are examined in naming a mode's motion, so it may also stretch others.", "The lines are at their harmonic, transverse frequencies. Stability away from Γ wasn't calculated. Intensities are areas, averaged over directions and for a mole of the formula as it's written. A relative one has the largest as 100, and is null where symmetry forbids the line. Only the main shares of the kinetic energy are given.", "The remaining notes are on the crystal's structure and ground state.", "The gap in r²SCAN is typically 20 to 30% too narrow, by our tests."], "structure": {"cell": {"a": 5.792}, "sites": [["In", "3c", 0, 0.5, 0.5], ["Ga", "1a", 0, 0, 0], ["P", "4e", 0.2388, 0.2388, 0.2388]], "relaxed_in": "r²SCAN", "starting_structure": "a calculated one from the Alexandria database"}, "values": {"infrared_active_lines": 4, "strongest_line_cm-1": 308, "its_intensity_km_per_mol": 2581, "total_intensity_km_per_mol": 3082, "highest_polar_longitudinal_frequency_cm-1": 352, "lines": [{"frequency_cm-1": 71, "symmetry": "T1", "relative_intensity": null, "raman_active": false, "kinetic_energy": "In 86%"}, {"frequency_cm-1": 83, "symmetry": "T2", "relative_intensity": 0, "raman_active": true, "kinetic_energy": "In 54%, Ga 32%"}, {"frequency_cm-1": 197, "symmetry": "T2", "relative_intensity": 0, "raman_active": true, "kinetic_energy": "In 63%, Ga 36%"}, {"frequency_cm-1": 308, "symmetry": "T2", "relative_intensity": 100, "raman_active": true, "kinetic_energy": "P 79%, In 17%", "motion": "stretches In–P"}, {"frequency_cm-1": 322, "symmetry": "T2", "relative_intensity": 19, "raman_active": true, "kinetic_energy": "P 82%", "motion": "stretches Ga–P"}, {"frequency_cm-1": 325, "symmetry": "T1", "relative_intensity": null, "raman_active": false, "kinetic_energy": "P 86%", "motion": "stretches In–P"}, {"frequency_cm-1": 329, "symmetry": "A1", "relative_intensity": null, "raman_active": true, "kinetic_energy": "P 100%", "motion": "stretches Ga–P"}, {"frequency_cm-1": 335, "symmetry": "E", "relative_intensity": null, "raman_active": true, "kinetic_energy": "P 100%", "motion": "stretches In–P"}]}, "ground_state": {"method": "r²SCAN", "program": "dft", "energy_above_hull_meV_per_atom": 19, "magnetic_order": "none"}, "notes_on_the_results": {"notes": ["The Born charges, as means over directions and each element's atoms, are 2.53 for In, 2.39 for Ga and −2.49 for P. A flat surface's strongest phonon polariton, at which the permittivity is −1, lies at 349 cm⁻¹."]}, "run_times": {"this_property": ["r²SCAN DFPT Γ-point phonons, permittivity and Born charges with their ground state (8 atoms, 108 k-points, 500-point k-mesh for the density and further k-points of its own for the field's response): 28 s on 16 vCPUs (AMD EPYC)."]}}